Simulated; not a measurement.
{"formula": "Ca2Ta2O7", "space_group": "Fd-3m", "property": "vacancy", "of": {"defect": "Ca vacancy", "charge": 0}, "method": {"name": "r²SCAN supercell, relaxed in a fixed cell", "program": "dft", "known_error": "In 25 pure metals the vacancy's energy was 0.3 eV from the measured one on average and up to 1.1 eV off, and five vacancies other than O's in compounds with a gap were 0.2 to 1.1 eV too low; no alloy or metallic compound was checked, and of magnetic compounds only two oxides, whose O vacancies were 0.3 and 0.9 eV too high."}, "notes": ["Only the neutral defect was calculated, though in a crystal with a gap a charged one may cost less.", "The values leave out spin–orbit coupling.", "The remaining notes are on the crystal's structure and ground state.", "A real form can lie above another if it is made at high pressure or temperature. DFT can also misrank two forms, as r²SCAN puts rutile above anatase, and hcp Co above bcc.", "The gap in r²SCAN is typically 20 to 30% too narrow, by our tests."], "values": {"formation_energy_with_its_atom_put_in_its_element_eV": null, "element_as": null, "change_of_net_moment_muB": null}, "structure": {"origin_choice": 2, "cell": {"a": 10.432}, "sites": [["Ca", "16c", 0, 0, 0], ["Ta", "16d", 0.5, 0.5, 0.5], ["O", "8a", 0.125, 0.125, 0.125], ["O", "48f", 0.4326, 0.125, 0.125]], "relaxed_in": "r²SCAN", "starting_structure": "a measured one from the Crystallography Open Database"}, "ground_state": {"method": "r²SCAN", "program": "dft", "energy_above_hull_meV_per_atom": 15, "magnetic_order": "none"}, "notes_on_the_results": {"notes": ["Its energy isn't settled. The electrons or holes that it frees crowd the bands of so small a supercell, which can make its energy far too high. In a supercell of 88 atoms that repeats every 10.4 Å, the calculation gave 8.54 eV for the vacancy, against fcc Ca (space group Fm-3m). That is after 1.38 eV was taken off, by an estimate, for electrons or holes that crowd the bands. A lone vacancy's energy in this crystal may be very different, so nothing here counts as a value. A learned potential (PET-OMat) gave DFT its first guess. Three further starting structures for DFT had a new bond between two of the vacancy's anions. Those gave no clearly lower form.", "The remaining notes are on the crystal's structure and ground state.", "The crystal lies 15 meV per atom above another structure of this formula, one built by analogy with a form of Ca₂Nb₂O₇, in space group P2_1."]}, "run_times": {"this_property": ["The learned potential PET-OMat, relaxations of a supercell with a vacancy (87 atoms, 1 defect position): 60 s on 16 vCPUs (Intel Xeon).", "r²SCAN relaxation in a fixed cell, 6 runs (4 k-points): from 14 s (88 atoms, 5 steps) to 1.7 min (87 atoms, 10 steps) on 16 vCPUs, summing to 4.1 min.", "r²SCAN single point, 8 runs (87 atoms): from 18 s to 32 s (both of those: 4 k-points, spin-polarised) on 16 vCPUs (AMD EPYC), summing to 3.6 min.", "r²SCAN single point, 3 runs: from 5 s (22 atoms, 16 k-points) to 25 s (87 atoms, 4 k-points) on 4 vCPUs (AMD EPYC), summing to 39 s.", "Together these used 2.4 vCPU-hours.", "Its runs, timed or not, include those on the perfect crystal, but not any shared ones behind its element's energy."]}}